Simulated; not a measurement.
{"formula": "ScRh4ZnAl2", "space_group": "P4/mmm", "property": "electric field gradients and quadrupole couplings", "method": {"name": "r²SCAN", "program": "dft", "known_error": "In our tests on 74 crystals, 83 quadrupole couplings of various elements lay typically 10% from the measured ones, and within 25% four times in five, though small ones can be far off."}, "notes": ["The gradients are for atoms at rest. Vzz is the tensor's principal value of largest size. A coupling is the size of eQVzz/h, for the isotope's tabulated quadrupole moment Q (Stone, IAEA, INDC(NDS)-0833, 2021). A site's number counts its element's sites in the structure's order."], "caution": "Some of these results are doubtful; see the notes after them.", "structure": {"cell": {"a": 4.284, "c": 6.088}, "sites": [["Sc", "1a", 0, 0, 0], ["Rh", "4i", 0, 0.5, 0.2585], ["Zn", "1d", 0.5, 0.5, 0.5], ["Al", "1b", 0, 0, 0.5], ["Al", "1c", 0.5, 0.5, 0]], "relaxed_in": "r²SCAN", "starting_structure": "a calculated one from the Open Quantum Materials Database"}, "values": {"sites": {"Sc": {"Vzz_1e21_V_per_m2": -0.07, "asymmetry": 0.0, "isotope": "45Sc", "quadrupole_coupling_size_MHz": 0.372, "highest_NQR_line_MHz": 0.08}, "Rh": {"Vzz_1e21_V_per_m2": -2.91, "asymmetry": 0.42}, "Zn": {"Vzz_1e21_V_per_m2": 0.25, "asymmetry": 0.0, "isotope": "67Zn", "quadrupole_coupling_size_MHz": 0.748, "highest_NQR_line_MHz": 0.224}, "Al1": {"Vzz_1e21_V_per_m2": -0.73, "asymmetry": 0.0, "Vzz_axis": "along c", "isotope": "27Al", "quadrupole_coupling_size_MHz": 2.6, "highest_NQR_line_MHz": 0.779}, "Al2": {"Vzz_1e21_V_per_m2": 0.85, "asymmetry": 0.0, "Vzz_axis": "along c", "isotope": "27Al", "quadrupole_coupling_size_MHz": 3.02, "highest_NQR_line_MHz": 0.906}}}, "ground_state": {"method": "r²SCAN", "program": "dft", "energy_above_hull_meV_per_atom": 0, "magnetic_order": "none"}, "notes_on_the_results": {"notes": ["By Löwdin's projections, Al1's p orbital along the axis of Vzz holds 0.78 electrons, and the two across it 0.80 each on average; Al2's p orbital along the axis of Vzz holds 0.81 electrons, and the two across it 0.79 each on average. These counts move charge from anions to cations, so they compare only between sites with like neighbours, and to about 0.03 electron. In our tests an imbalance of under 0.2 electron followed the gradient poorly.", "At Sc, Rh and Zn, a coarser mesh of k-points may change the gradient by up to a quarter, or by 0.04 × 10²¹ V/m² where it is small."]}, "run_times": {"this_property": ["r²SCAN single point with electric field gradients (8 atoms, 3,528 k-points): 13 s on 16 vCPUs (AMD EPYC).", "r²SCAN single point with electric field gradients (8 atoms, 1,694 k-points): 20 s on 4 vCPUs (AMD EPYC).", "r²SCAN single point (8 atoms, 768 k-points): 16 s on 4 vCPUs (AMD EPYC).", "Together these used 5.9 vCPU-minutes."]}}